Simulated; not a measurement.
{"formula": "Hf2ZrSnN", "space_group": "Cmcm", "property": "relaxed structure and formation energy", "method": {"name": "r²SCAN", "program": "dft", "known_error": "On compounds other than oxides and halides in our tests, it missed measured formation enthalpies by 0.06 eV per atom and volumes by 1.6% on average. Its competing phases and elements may have used any of our builds. Put on one zero, their energies agreed within 0.13 meV per atom in nine of ten, but about one magnetic run in fifty ended in another state."}, "notes": ["A learned potential took the relaxation's first steps, and DFT finished it. No distortion of lower symmetry was looked for, except any that an order of spins or orbitals brings, so the crystal may be unstable against one.", "The values with spin–orbit coupling rest on a further run, with no atom moved. All the others leave it out.", "The hull is built from a list of measured and predicted phases of these elements, in the same method. Most of those were relaxed by a learned potential and then loosely by DFT, which in a few left the potential's cell as it was.", "In our tests the cohesive energies of 22 transition metals missed by 0.4 eV per atom on average, and a compound carries its elements' errors in proportion.", "The states at the Fermi level are averaged over about 0.1 eV.", "Our list of phases has no other structure of this formula, so none was compared."], "values": {"formation_energy_eV_per_atom": -1.047, "energy_above_hull_meV_per_atom": 49, "cohesive_energy_eV_per_atom": 6.34, "band_gap_eV": 0.0, "states_at_fermi_level_per_eV_per_atom": 0.46, "unenhanced_sommerfeld_coefficient_mJ_per_K2_per_mol_of_atoms": 1.08, "density_g_per_cm3": 10.85, "volume_Å3_per_atom": 17.79, "magnetic_order": "none", "formation_energy_with_spin_orbit_eV_per_atom": -1.05, "band_gap_with_spin_orbit_eV": 0.0, "states_at_fermi_level_with_spin_orbit_per_eV_per_atom": 0.45, "dimensions_of_bonding": 3, "is_polar": false, "nearest_neighbours_Å": {"Hf–N": 2.25, "Zr–N": 2.3, "Hf–Sn": 2.95}, "neighbours": {"Hf": "2 N at 2.25 Å (98° apart), 5 Hf (1 at 2.95, 2 at 3.41 and 2 at 3.46 Å), 3 Sn (2 at 2.95 and 1 at 2.98 Å) and 4 Zr (2 at 3.18 and 2 at 3.26 Å)", "Zr": "2 N at 2.30 Å (157° apart), 3 Sn (2 at 2.95 and 1 at 3.38 Å), 8 Hf (4 at 3.18 and 4 at 3.26 Å) and 2 Zr at 3.41 Å", "Sn": "6 Hf (4 at 2.95 and 2 at 2.98 Å), 3 Zr (2 at 2.95 and 1 at 3.38 Å) and 2 Sn at 3.41 Å", "N": "4 Hf at 2.25 Å and 2 Zr at 2.30 Å [NHf₄Zr₂ octahedron, angles 82 to 98°]"}, "lowest_mixture_of_other_formulas": [{"formula": "Hf3N2", "space_group": "R-3m", "share_of_atoms": 0.5, "formation_energy_eV_per_atom": -1.608, "structure_is_from": "the Materials Project"}, {"formula": "Hf5Zr5Sn6", "space_group": "Amm2", "share_of_atoms": 0.32, "formation_energy_eV_per_atom": -0.545, "structure_is_from": "Alexandria"}, {"formula": "Zr5Sn4", "space_group": "P6_3/mcm", "share_of_atoms": 0.18, "formation_energy_eV_per_atom": -0.65, "structure_is_from": "the Materials Project"}], "energy_above_that_mixture_meV_per_atom": 49}, "structure": {"cell": {"a": 3.406, "b": 11.595, "c": 9.009}, "sites": [["Hf", "8f", 0, 0.3764, 0.0391], ["Zr", "4c", 0, 0.0403, 0.25], ["Sn", "4c", 0, 0.7485, 0.25], ["N", "4a", 0, 0, 0]], "relaxed_in": "r²SCAN", "before_relaxation": {"source": "a calculated one, made by putting other elements into a structure from the Materials Project or the Crystallography Open Database and relaxing it with the learned potential PET-OMat", "space_group": "Cmcm", "cell": {"a": 3.35, "b": 11.655, "c": 9.202}, "sites": [["Hf", "8f", 0, 0.3756, 0.0343], ["Zr", "4c", 0, 0.0336, 0.25], ["Sn", "4c", 0, 0.7477, 0.25], ["N", "4a", 0, 0, 0]]}}, "notes_on_the_results": {"notes": ["The formation energy is relative to hcp Hf, ω-Zr (lower in r²SCAN than its usual form), grey Sn and N₂ molecules.", "No lower state came from starting with parallel spins."]}, "run_times": {"relaxation_and_ground_state": ["r²SCAN single point, 5 runs (10 atoms): from 8 s (180 k-points, light settings) to 39 s (180 k-points, spin-polarised, light settings) on 4 vCPUs (Intel Xeon), summing to 2.1 min.", "r²SCAN relaxation (10 atoms, 240 k-points, 7 steps): 29 s on 4 vCPUs (AMD EPYC 9R45).", "r²SCAN relaxation (10 atoms, 576 k-points, 5 steps): 4 s on one H100 GPU.", "r²SCAN single point with band energies (10 atoms, 288 k-points, bands at 242 k-points): 2.0 min on 4 vCPUs (AMD EPYC 7R32).", "r²SCAN single point with density of states (10 atoms, 108 k-points, 864-point k-mesh for the density of states): 22 s on 4 vCPUs (Intel Xeon 6975P-C).", "r²SCAN+SOC single point with density of states (10 atoms, 108 k-points, 864-point k-mesh for the density of states): 5 s on one H100 GPU.", "Together these used 20 vCPU-minutes and 9 s of an H100."]}}